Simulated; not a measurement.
{"formula": "YCuS2", "space_group": "P2_12_12_1", "property": "lattice thermal conductivity", "of": {"temperature_K": 300}, "method": {"name": "the phonons' Boltzmann equation with three-phonon, four-phonon and isotope scattering, and wave-like tunnelling between branches, on forces from r²SCAN", "program": "The DFT code, phono3py 4.13 and FourPhonon 1.3, with our own scripts for the force constants", "known_error": "In our test of r²SCAN near 300 K on 7 crystals with such strongly damped phonons, it was typically a factor of 1.4 from the measured value, and mostly too low."}, "notes": ["The crystal is taken as perfectly ordered, and any mixing of its elements on one kind of site, as in a solid solution, would usually lower the conductivity, and greatly if their masses differ widely.", "The conductivity is a mean over directions, for the perfect lattice as it is at 0 K, whether or not that survives to this temperature.", "The force constants were fitted to the forces in 86 randomly displaced supercells, with Born charges found by perturbation theory with r²SCAN.", "The strongest bonds set the cubic forces' share, which says little of a loosely held atom.", "The carriers' medians are weighted by the heat that each mode carries, and that of the free path needn't be the product of the other two. These medians follow whichever modes still carry the heat, so more scattering can raise them.", "Branches are counted from the lowest at each wavevector.", "The phonons' mesh has 585 wavevectors, and a listed mode's share of the heat is that of all its equivalent wavevectors together. The modes nearest Γ also stand for the longer waves that the mesh misses, so their shares, and those of the lowest frequencies, depend on the mesh.", "Tunnelling between branches is in the conductivity, and is left out of the shares of the heat and of the medians.", "An element's sites are numbered in the order in which the structure lists them.", "Wavevectors q are in the reciprocal axes of the conventional cell.", "The remaining notes are on the crystal's structure and ground state.", "r²SCAN puts Cu's and Ag's filled d levels too high, so such a compound's gap is typically 0.6 to 1.1 eV too narrow, and can close."], "caution": "Some of these results are doubtful; see the notes after them.", "structure": {"cell": {"a": 4.21, "b": 6.059, "c": 12.557}, "sites": [["Y", "4a", 0.2272, 0.1862, 0.1233], ["Cu", "4a", 0.008, 0.3111, 0.6287], ["S", "4a", 0.2266, 0.1127, 0.7767], ["S", "4a", 0.2331, 0.5241, 0.9804]], "relaxed_in": "r²SCAN", "starting_structure": "a calculated one from the Materials Cloud three-dimensional crystals database, as copied in the data set Massive Atomic Diversity"}, "values": {"conductivity_W_per_m_K": 1.1, "conductivity_by_axis_W_per_m_K": {"a": 1.2, "b": 0.92, "c": 1.1}, "isotopically_pure_conductivity_W_per_m_K": 1.1, "conductivity_in_100_nm_grains_W_per_m_K": 0.89, "conductivity_by_axis_within_one_100_nm_grain_W_per_m_K": {"a": 0.9, "b": 0.83, "c": 0.93}, "frequency_below_which_heat_is_carried_in_100_nm_grains_cm-1": {"50%": 47, "90%": 146}, "percent_of_heat_by_the_lowest_three_branches_in_100_nm_grains": 68, "lattice_thermal_diffusivity_mm2_per_s": 0.56, "isochoric_heat_capacity_MJ_per_m3_K": 1.92, "heat_carriers": {"median_free_path_nm": 15, "median_speed_km_per_s": 2.5, "median_lifetime_ps": 5.3, "percent_of_heat_capacity_that_carries_half_the_heat": 0.38}, "frequency_below_which_heat_is_carried_cm-1": {"50%": 41, "90%": 128}, "percent_of_heat_by_frequency_cm-1": {"0 to 20": 15, "20 to 40": 33, "40 to 60": 28, "60 to 80": 9, "80 to 100": 2, "100 to 120": 2, "120 to 140": 3, "140 to 160": 2, "160 to 180": 1, "over 180": 5}, "percent_of_heat_by_branch": {"1": 25, "2": 24, "3": 26, "4": 4, "5": 4, "6": 0, "7 to 48": 16}, "modes_that_carry_the_most_heat": [{"branch": 3, "at": "q = (1/13, 0, 0)", "equivalent_wavevectors": 2, "frequency_cm-1": 30, "speed_km_per_s": 4.7, "lifetime_ps": 38, "percent_of_heat": 9.0}, {"branch": 3, "at": "q = (1/13, 0, 1/5)", "equivalent_wavevectors": 4, "frequency_cm-1": 43, "speed_km_per_s": 4.9, "lifetime_ps": 11, "percent_of_heat": 4.5}, {"branch": 2, "at": "q = (1/13, 0, 0)", "equivalent_wavevectors": 2, "frequency_cm-1": 19, "speed_km_per_s": 3.1, "lifetime_ps": 34, "percent_of_heat": 3.4}, {"branch": 1, "at": "q = (1/13, 0, 1/5)", "equivalent_wavevectors": 4, "frequency_cm-1": 20, "speed_km_per_s": 2.4, "lifetime_ps": 35, "percent_of_heat": 3.4}, {"branch": 3, "at": "q = (0, 0, 1/5)", "equivalent_wavevectors": 2, "frequency_cm-1": 28, "speed_km_per_s": 5.2, "lifetime_ps": 14, "percent_of_heat": 3.2}, {"branch": 1, "at": "q = (1/13, 0, 0)", "equivalent_wavevectors": 2, "frequency_cm-1": 19, "speed_km_per_s": 3.0, "lifetime_ps": 26, "percent_of_heat": 2.4}, {"branch": 2, "at": "q = (0, 1/9, 1/5)", "equivalent_wavevectors": 4, "frequency_cm-1": 25, "speed_km_per_s": 2.8, "lifetime_ps": 15, "percent_of_heat": 2.1}, {"branch": 2, "at": "q = (1/13, 1/9, 1/5)", "equivalent_wavevectors": 8, "frequency_cm-1": 28, "speed_km_per_s": 2.6, "lifetime_ps": 9.3, "percent_of_heat": 1.9}], "heat_capacity_weighted_anharmonic_linewidth_percent_of_frequency": 6.7, "cubic_forces_at_classical_thermal_displacements_percent_of_harmonic": 21, "four_phonon_percent_of_heat_carrying_phonons_scattering": 12, "tunnelling_percent_of_conductivity": 26}, "ground_state": {"method": "r²SCAN", "program": "dft", "energy_above_hull_meV_per_atom": 52, "magnetic_order": "none"}, "notes_on_the_results": {"notes": ["The conductivity would be 11% higher without four-phonon scattering, and unchanged in the relaxation-time approximation.", "Our own correction for the longest sound waves, which phono3py's mesh samples poorly, gives 13% of the conductivity.", "The grains' walls are taken to scatter every phonon. The conductivity in grains includes 0.28 W/(m K) of tunnelling, which was calculated again with the walls' scattering added to the modes' widths. The values by axis within one grain include tunnelling.", "Tunnelling isn't calculated again for the mean values without four-phonon scattering and with one isotope of each element, but is held at 0.28 W/(m K).", "By the fitted force constants, the lowest optical mode at Γ is 55 cm⁻¹, with 44% of its kinetic energy on Cu, 39% on Y and 16% on S; and the lowest mode of the waves that double the cell, at q = (0, 0, 1/2), is 37 cm⁻¹, with 42% of its kinetic energy on Y, 33% on Cu and 24% on S (12% on S2 and 12% on S1). Under 40 cm⁻¹ the fit can be off by tens of cm⁻¹, and can hide a weak instability. A mode can be low because its atoms are heavy, so these shares needn't show which atom is held most loosely.", "At 300 K its phonons are strongly damped. Heat then also shifts their frequencies, which is left out, and can change the value by a third or more.", "A separate calculation of its harmonic spectrum, by frozen waves, found no imaginary mode at its own wavevectors.", "The remaining notes are on the crystal's structure and ground state.", "The crystal lies 52 meV per atom above another structure of this formula, one from the Materials Project in space group Pnma."]}, "run_times": {"this_property": ["Drawing of randomly displaced supercells: 1 s on 4 vCPUs (AMD EPYC).", "r²SCAN single point, 90 runs: from 9 s (48 atoms, 8 k-points) to 64 s (80 atoms, 16 k-points) on 16 vCPUs (AMD EPYC), summing to 34 min.", "r²SCAN DFPT permittivity and Born charges with their ground state (16 atoms, 72 k-points, further k-points of its own for the field's response): 63 s on 16 vCPUs (AMD EPYC).", "phono3py and FourPhonon, phonon Boltzmann transport with three-phonon scattering and randomly sampled four-phonon processes, after a fit of force constants to given forces (16 atoms, 585 three-phonon q-points): 5.6 min on 16 vCPUs (AMD EPYC).", "Together these used 11 vCPU-hours."]}}